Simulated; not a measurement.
{"material": "amorphous Ge₂Y₂O₇ on 4H-SiC", "family": "amorphous insulators on GaN and silicon carbide", "design": {"channel": "4H-SiC", "host": "Y", "guest": "Ge", "share": 0.5, "nitrogen": 0}, "what": "one periodic stack of amorphous Ge₂Y₂O₇ and 4H-SiC(0001), with two interfaces", "formula": "Y18C120Ge18H24O75Si120", "method": "Quenched from the melt with the learned potential PET-MAD, and partly relaxed in r²SCAN with the channel's inner planes held. The barriers use this stack's line-up, HSE06 edges for the channel, and dielectric-dependent PBE0 edges for the vibrating glass. The channel is two mirrored halves, whose backs are capped with hydrogen and face each other across a gap.", "check_against_measurements": {"summary": "Barriers for holes were compared with 18 photoemission values from three groups, mostly of simple oxides on GaN. A change of insulator within one group's values was 0.63 eV off, against 1.03 eV for predicting no change, but among the metal oxides alone it was hardly better than predicting no change. Barriers for electrons failed the same check (1.6 eV off, no better than no change), and oxynitrides, the interface's own dipole and the other properties are unchecked.", "properties": {"barrier for holes": {"bar": "missed, with an error in a change of 0.63 eV, where 0.5 was allowed and predicting no change gives 1.03", "least_change_taken_as_resolved": "0.65 eV"}}, "failed": {"barrier for electrons": "an error in a change of 1.63 eV, against a bar of 0.50 and 1.60 for predicting no change"}}, "known_limit": "Against 12 measured cases on GaN and SiC, ten of this method's conduction edges were within about 0.8 eV, as often high as low. MgO's was about 3 eV too low, and that of an oxide of Al and Ti 1.5 eV too high. So a change in the barrier for electrons between insulators was no better than predicting none.", "caveats": ["By our own rule, a cell is partly crystallised if its cations' strongest Bragg peak is over half a perfect crystal's. Glassy ones have 0.15 to 0.4 of it, and some lie between.", "The hybrid's gaps of these glasses can miss those of real films by about 2 eV either way. Silica's is 9.9 eV against a measured 8.9 (Afanas'ev and Stesmans, 2000), and MgO's barriers on GaN are 2.3 eV for holes and 0.1 for electrons, against a measured 1.2 and 2.8 (Supardan and colleagues, 2019)."], "quench_ps": 13.8, "partly_crystallised": false, "strongest_bragg_peak_of_the_cations": 0.194, "barriers_ev": {"electrons": 0.634, "holes": 2.263}, "r2scan_gap_at_one_k_point_ev": 2.263, "largest_force_left_ev_angstrom": 0.095, "structure_from_learned_potential": {"lattice_angstrom": [[9.228, 5.328, 0.0], [-9.228, 5.328, 0.0], [0.0, 0.0, 44.715]], "sites_fractional": [["Si", 0.9993, 0.4995, 0.6131], ["Si", 0.1671, 0.8324, 0.612], ["Si", 0.9977, 0.9989, 0.614], ["Si", 0.1733, 0.3331, 0.6143], ["Si", 0.3332, 0.6694, 0.6125], ["Si", 0.3378, 0.1742, 0.6134], ["Si", 0.504, 0.5032, 0.6125], ["Si", 0.6651, 0.8317, 0.6123], ["Si", 0.4954, 0.9937, 0.6118], ["Si", 0.6708, 0.3384, 0.6139], ["Si", 0.832, 0.6625, 0.6127], ["Si", 0.8359, 0.1646, 0.6152], ["C", 0.1666, 0.6669, 0.5982], ["C", 0.3332, 0.003, 0.599], ["C", 0.1673, 0.1658, 0.5995], ["C", 0.3357, 0.5021, 0.5997], ["C", 0.4988, 0.8318, 0.5977], ["C", 0.5034, 0.3362, 0.5988], ["C", 0.6681, 0.6665, 0.5982], ["C", 0.8337, 0.9998, 0.599], ["C", 0.6665, 0.1662, 0.6011], ["C", 0.8341, 0.4991, 0.5981], ["C", 0.9994, 0.8323, 0.5998], ["C", 0.0036, 0.3319, 0.6003], ["Si", 0.1665, 0.6666, 0.5564], ["Si", 0.3332, 0.0008, 0.5566], ["Si", 0.1663, 0.1665, 0.557], ["Si", 0.3336, 0.5004, 0.5569], ["Si", 0.4996, 0.8329, 0.5561], ["Si", 0.5008, 0.3339, 0.5566], ["Si", 0.6668, 0.6663, 0.5564], ["Si", 0.8337, 0.0005, 0.5569], ["Si", 0.6669, 0.1668, 0.5574], ["Si", 0.8332, 0.4997, 0.5564], ["Si", 0.9996, 0.8331, 0.5569], ["Si", 0.0007, 0.3325, 0.5574], ["C", 0.1667, 0.5, 0.5426], ["C", 0.3333, 0.8333, 0.5426], ["C", 0.1667, 1.0, 0.5426], ["C", 0.3333, 0.3333, 0.5426], ["C", 0.5, 0.6667, 0.5426], ["C", 0.5, 0.1667, 0.5426], ["C", 0.6667, 0.5, 0.5426], ["C", 0.8333, 0.8333, 0.5426], ["C", 0.6667, 1.0, 0.5426], ["C", 0.8333, 0.3333, 0.5426], ["C", 0.0, 0.6667, 0.5426], ["C", 0.0, 0.1667, 0.5426], ["Si", 0.1667, 0.5, 0.5002], ["Si", 0.3333, 0.8333, 0.5002], ["Si", 0.1667, 1.0, 0.5002], ["Si", 0.3333, 0.3333, 0.5002], ["Si", 0.5, 0.6667, 0.5002], ["Si", 0.5, 0.1667, 0.5002], ["Si", 0.6667, 0.5, 0.5002], ["Si", 0.8333, 0.8333, 0.5002], ["Si", 0.6667, 1.0, 0.5002], ["Si", 0.8333, 0.3333, 0.5002], ["Si", 0.0, 0.6667, 0.5002], ["Si", 0.0, 0.1667, 0.5002], ["C", 0.1667, 0.6667, 0.4861], ["C", 0.3333, 0.0, 0.4861], ["C", 0.1667, 0.1667, 0.4861], ["C", 0.3333, 0.5, 0.4861], ["C", 0.5, 0.8333, 0.4861], ["C", 0.5, 0.3333, 0.4861], ["C", 0.6667, 0.6667, 0.4861], ["C", 0.8333, 0.0, 0.4861], ["C", 0.6667, 0.1667, 0.4861], ["C", 0.8333, 0.5, 0.4861], ["C", 0.0, 0.8333, 0.4861], ["C", 0.0, 0.3333, 0.4861], ["Si", 0.1667, 0.6667, 0.4439], ["Si", 0.3333, 0.0, 0.4439], ["Si", 0.1667, 0.1667, 0.4439], ["Si", 0.3333, 0.5, 0.4439], ["Si", 0.5, 0.8333, 0.4439], ["Si", 0.5, 0.3333, 0.4439], ["Si", 0.6667, 0.6667, 0.4439], ["Si", 0.8333, 0.0, 0.4439], ["Si", 0.6667, 0.1667, 0.4439], ["Si", 0.8333, 0.5, 0.4439], ["Si", 0.0, 0.8333, 0.4439], ["Si", 0.0, 0.3333, 0.4439], ["C", 1.0, 0.5, 0.43], ["C", 0.1667, 0.8333, 0.43], ["C", 0.0, 0.0, 0.43], ["C", 0.1667, 0.3333, 0.43], ["C", 0.3333, 0.6667, 0.43], ["C", 0.3333, 0.1667, 0.43], ["C", 0.5, 0.5, 0.43], ["C", 0.6667, 0.8333, 0.43], ["C", 0.5, 1.0, 0.43], ["C", 0.6667, 0.3333, 0.43], ["C", 0.8333, 0.6667, 0.43], ["C", 0.8333, 0.1667, 0.43], ["Si", 1.0, 0.5, 0.3876], ["Si", 0.1667, 0.8333, 0.3876], ["Si", 0.0, 0.0, 0.3876], ["Si", 0.1667, 0.3333, 0.3876], ["Si", 0.3333, 0.6667, 0.3876], ["Si", 0.3333, 0.1667, 0.3876], ["Si", 0.5, 0.5, 0.3876], ["Si", 0.6667, 0.8333, 0.3876], ["Si", 0.5, 1.0, 0.3876], ["Si", 0.6667, 0.3333, 0.3876], ["Si", 0.8333, 0.6667, 0.3876], ["Si", 0.8333, 0.1667, 0.3876], ["C", 0.1667, 0.6667, 0.3735], ["C", 0.3333, 0.0, 0.3735], ["C", 0.1667, 0.1667, 0.3735], ["C", 0.3333, 0.5, 0.3735], ["C", 0.5, 0.8333, 0.3735], ["C", 0.5, 0.3333, 0.3735], ["C", 0.6667, 0.6667, 0.3735], ["C", 0.8333, 0.0, 0.3735], ["C", 0.6667, 0.1667, 0.3735], ["C", 0.8333, 0.5, 0.3735], ["C", 0.0, 0.8333, 0.3735], ["C", 0.0, 0.3333, 0.3735], ["H", 0.1667, 0.6667, 0.3496], ["H", 0.3333, 0.0, 0.3496], ["H", 0.1667, 0.1667, 0.3496], ["H", 0.3333, 0.5, 0.3496], ["H", 0.5, 0.8333, 0.3496], ["H", 0.5, 0.3333, 0.3496], ["H", 0.6667, 0.6667, 0.3496], ["H", 0.8333, 0.0, 0.3496], ["H", 0.6667, 0.1667, 0.3496], ["H", 0.8333, 0.5, 0.3496], ["H", 0.0, 0.8333, 0.3496], ["H", 0.0, 0.3333, 0.3496], ["Si", 0.0005, 0.5047, 0.0008], ["Si", 0.1696, 0.8367, 0.0009], ["Si", 0.0074, 0.0045, 0.9975], ["Si", 0.1629, 0.3383, 0.9961], ["Si", 0.3361, 0.67, 0.001], ["Si", 0.3341, 0.1758, 0.0011], ["Si", 0.5018, 0.5025, 0.0023], ["Si", 0.6688, 0.8396, 0.0015], ["Si", 0.5009, 0.0042, 0.0015], ["Si", 0.6626, 0.3353, 0.0002], ["Si", 0.8352, 0.6731, 0.9986], ["Si", 0.8331, 0.1704, 0.9997], ["C", 0.1688, 0.6699, 0.0146], ["C", 0.3338, 0.0053, 0.0137], ["C", 0.1667, 0.1735, 0.0131], ["C", 0.332, 0.5016, 0.0134], ["C", 0.5008, 0.8366, 0.0149], ["C", 0.5006, 0.3362, 0.0158], ["C", 0.6695, 0.6727, 0.0141], ["C", 0.838, 0.0052, 0.013], ["C", 0.6677, 0.1705, 0.0143], ["C", 0.8323, 0.5037, 0.0128], ["C", 0.0024, 0.8361, 0.0135], ["C", 0.9981, 0.3364, 0.0132], ["Si", 0.1669, 0.667, 0.0567], ["Si", 0.3331, 0.001, 0.0564], ["Si", 0.1662, 0.1683, 0.0556], ["Si", 0.3322, 0.4995, 0.056], ["Si", 0.5, 0.8335, 0.0569], ["Si", 0.4999, 0.3335, 0.0572], ["Si", 0.6676, 0.6681, 0.0564], ["Si", 0.8348, 0.0012, 0.0559], ["Si", 0.6672, 0.1676, 0.0565], ["Si", 0.833, 0.5007, 0.0559], ["Si", 0.0003, 0.8339, 0.056], ["Si", 0.9997, 0.3334, 0.0559], ["C", 0.1667, 0.5, 0.0703], ["C", 0.3333, 0.8333, 0.0703], ["C", 0.1667, 1.0, 0.0703], ["C", 0.3333, 0.3333, 0.0703], ["C", 0.5, 0.6667, 0.0703], ["C", 0.5, 0.1667, 0.0703], ["C", 0.6667, 0.5, 0.0703], ["C", 0.8333, 0.8333, 0.0703], ["C", 0.6667, 1.0, 0.0703], ["C", 0.8333, 0.3333, 0.0703], ["C", 0.0, 0.6667, 0.0703], ["C", 0.0, 0.1667, 0.0703], ["Si", 0.1667, 0.5, 0.1126], ["Si", 0.3333, 0.8333, 0.1126], ["Si", 0.1667, 1.0, 0.1126], ["Si", 0.3333, 0.3333, 0.1126], ["Si", 0.5, 0.6667, 0.1126], ["Si", 0.5, 0.1667, 0.1126], ["Si", 0.6667, 0.5, 0.1126], ["Si", 0.8333, 0.8333, 0.1126], ["Si", 0.6667, 1.0, 0.1126], ["Si", 0.8333, 0.3333, 0.1126], ["Si", 0.0, 0.6667, 0.1126], ["Si", 0.0, 0.1667, 0.1126], ["C", 0.1667, 0.6667, 0.1267], ["C", 0.3333, 0.0, 0.1267], ["C", 0.1667, 0.1667, 0.1267], ["C", 0.3333, 0.5, 0.1267], ["C", 0.5, 0.8333, 0.1267], ["C", 0.5, 0.3333, 0.1267], ["C", 0.6667, 0.6667, 0.1267], ["C", 0.8333, 0.0, 0.1267], ["C", 0.6667, 0.1667, 0.1267], ["C", 0.8333, 0.5, 0.1267], ["C", 0.0, 0.8333, 0.1267], ["C", 0.0, 0.3333, 0.1267], ["Si", 0.1667, 0.6667, 0.1689], ["Si", 0.3333, 0.0, 0.1689], ["Si", 0.1667, 0.1667, 0.1689], ["Si", 0.3333, 0.5, 0.1689], ["Si", 0.5, 0.8333, 0.1689], ["Si", 0.5, 0.3333, 0.1689], ["Si", 0.6667, 0.6667, 0.1689], ["Si", 0.8333, 0.0, 0.1689], ["Si", 0.6667, 0.1667, 0.1689], ["Si", 0.8333, 0.5, 0.1689], ["Si", 0.0, 0.8333, 0.1689], ["Si", 0.0, 0.3333, 0.1689], ["C", 1.0, 0.5, 0.1829], ["C", 0.1667, 0.8333, 0.1829], ["C", 0.0, 0.0, 0.1829], ["C", 0.1667, 0.3333, 0.1829], ["C", 0.3333, 0.6667, 0.1829], ["C", 0.3333, 0.1667, 0.1829], ["C", 0.5, 0.5, 0.1829], ["C", 0.6667, 0.8333, 0.1829], ["C", 0.5, 1.0, 0.1829], ["C", 0.6667, 0.3333, 0.1829], ["C", 0.8333, 0.6667, 0.1829], ["C", 0.8333, 0.1667, 0.1829], ["Si", 1.0, 0.5, 0.2252], ["Si", 0.1667, 0.8333, 0.2252], ["Si", 0.0, 0.0, 0.2252], ["Si", 0.1667, 0.3333, 0.2252], ["Si", 0.3333, 0.6667, 0.2252], ["Si", 0.3333, 0.1667, 0.2252], ["Si", 0.5, 0.5, 0.2252], ["Si", 0.6667, 0.8333, 0.2252], ["Si", 0.5, 1.0, 0.2252], ["Si", 0.6667, 0.3333, 0.2252], ["Si", 0.8333, 0.6667, 0.2252], ["Si", 0.8333, 0.1667, 0.2252], ["C", 0.1667, 0.6667, 0.2393], ["C", 0.3333, 0.0, 0.2393], ["C", 0.1667, 0.1667, 0.2393], ["C", 0.3333, 0.5, 0.2393], ["C", 0.5, 0.8333, 0.2393], ["C", 0.5, 0.3333, 0.2393], ["C", 0.6667, 0.6667, 0.2393], ["C", 0.8333, 0.0, 0.2393], ["C", 0.6667, 0.1667, 0.2393], ["C", 0.8333, 0.5, 0.2393], ["C", 0.0, 0.8333, 0.2393], ["C", 0.0, 0.3333, 0.2393], ["H", 0.1667, 0.6667, 0.2633], ["H", 0.3333, 0.0, 0.2633], ["H", 0.1667, 0.1667, 0.2633], ["H", 0.3333, 0.5, 0.2633], ["H", 0.5, 0.8333, 0.2633], ["H", 0.5, 0.3333, 0.2633], ["H", 0.6667, 0.6667, 0.2633], ["H", 0.8333, 0.0, 0.2633], ["H", 0.6667, 0.1667, 0.2633], ["H", 0.8333, 0.5, 0.2633], ["H", 0.0, 0.8333, 0.2633], ["H", 0.0, 0.3333, 0.2633], ["Ge", 0.678, 0.3617, 0.7351], ["O", 0.995, 0.9948, 0.6508], ["O", 0.5465, 0.3385, 0.8693], ["O", 0.1803, 0.8392, 0.6493], ["O", 0.7498, 0.7398, 0.9047], ["Ge", 0.6865, 0.5188, 0.6741], ["Y", 0.361, 0.4033, 0.8767], ["O", 0.0167, 0.5238, 0.9637], ["O", 0.7301, 0.667, 0.8045], ["O", 0.2895, 0.3457, 0.7676], ["O", 0.2105, 0.2004, 0.9028], ["O", 0.6768, 0.3912, 0.8133], ["Y", 0.1837, 0.0186, 0.9283], ["O", 0.3972, 0.5426, 0.8324], ["O", 0.5819, 0.1017, 0.7882], ["O", 0.3394, 0.4879, 0.7002], ["Y", 0.1999, 0.8336, 0.7386], ["O", 0.7204, 0.6743, 0.6988], ["O", 0.1294, 0.3753, 0.8799], ["O", 0.367, 0.7898, 0.754], ["O", 0.4529, 0.1587, 0.9171], ["O", 0.3458, 0.9634, 0.6979], ["O", 0.6774, 0.3517, 0.651], ["O", 0.1426, 0.347, 0.9607], ["O", 0.435, 0.6312, 0.8884], ["Ge", 0.3729, 0.3674, 0.6782], ["O", 0.2548, 0.0525, 0.7587], ["O", 0.788, 0.4992, 0.9172], ["O", 0.8159, 0.1622, 0.9617], ["O", 0.8307, 0.1554, 0.6517], ["O", 0.3427, 0.1943, 0.6504], ["Ge", 0.4996, 0.3251, 0.9429], ["Y", 0.5789, 0.9865, 0.7488], ["Y", 0.1135, 0.4039, 0.8281], ["O", 0.2706, 0.0082, 0.8706], ["Ge", 0.5605, 0.2028, 0.8143], ["O", 0.0532, 0.399, 0.7235], ["Y", 0.8253, 0.7881, 0.8504], ["O", 0.0344, 0.5411, 0.8381], ["O", 0.797, 0.302, 0.8855], ["Ge", 0.741, 0.4281, 0.8802], ["O", 0.4751, 0.9689, 0.6487], ["Ge", 0.9561, 0.3546, 0.756], ["O", 0.0927, 0.4666, 0.7813], ["O", 0.3428, 0.191, 0.9641], ["Ge", 0.6573, 0.0071, 0.9467], ["O", 0.8328, 0.6851, 0.9623], ["O", 0.6351, 0.1941, 0.7226], ["Ge", 0.8685, 0.7045, 0.7257], ["Ge", 0.315, 0.8194, 0.6718], ["Ge", 0.0692, 0.1718, 0.8776], ["O", 0.5086, 0.0027, 0.9649], ["Ge", 0.3241, 0.2285, 0.7459], ["O", 0.6435, 0.842, 0.8498], ["Y", 0.3086, 0.5598, 0.7445], ["O", 0.522, 0.6249, 0.7666], ["O", 0.8139, 0.821, 0.7452], ["O", 0.8006, 0.506, 0.7106], ["O", 0.1854, 0.2402, 0.8426], ["Ge", 0.6977, 0.7609, 0.7756], ["O", 0.5361, 0.3811, 0.6951], ["Y", 0.7941, 0.9003, 0.6834], ["Y", 0.4989, 0.4477, 0.7988], ["Y", 0.9059, 0.5797, 0.8048], ["O", 0.6427, 0.3268, 0.9637], ["Y", 0.7329, 0.0751, 0.8693], ["O", 0.9973, 0.5004, 0.6487], ["O", 0.3335, 0.6765, 0.9632], ["O", 0.1498, 0.6115, 0.9111], ["O", 0.4931, 0.4392, 0.9161], ["O", 0.876, 0.1657, 0.7624], ["Y", 0.1329, 0.4741, 0.6791], ["O", 0.8257, 0.5855, 0.8593], ["O", 0.0367, 0.7951, 0.9101], ["O", 0.9523, 0.9845, 0.8018], ["O", 0.6612, 0.8522, 0.9642], ["O", 0.0287, 0.0015, 0.9621], ["O", 0.8785, 0.1843, 0.827], ["O", 0.9163, 0.1398, 0.9002], ["Y", 0.6462, 0.1369, 0.6767], ["O", 0.6127, 0.9497, 0.911], ["Y", 0.133, 0.7334, 0.8661], ["O", 0.2012, 0.3407, 0.6514], ["Ge", 0.8599, 0.6863, 0.923], ["O", 0.3228, 0.6765, 0.6495], ["O", 0.0188, 0.8446, 0.7068], ["Y", 0.0023, 0.3547, 0.9217], ["O", 0.5247, 0.3421, 0.755], ["O", 0.8158, 0.3954, 0.763], ["O", 0.3971, 0.2068, 0.8154], ["O", 0.5114, 0.4959, 0.9664], ["O", 0.2666, 0.2133, 0.7077], ["Ge", 0.4472, 0.1442, 0.8773], ["Ge", 0.8559, 0.0714, 0.7963], ["O", 0.5124, 0.4998, 0.6499], ["Y", 0.1613, 0.0366, 0.8222], ["O", 0.1838, 0.8303, 0.9631], ["Ge", 0.4575, 0.7132, 0.8527], ["O", 0.6639, 0.9751, 0.7045], ["O", 0.6548, 0.8232, 0.6478], ["O", 0.5561, 0.1135, 0.8507], ["O", 0.9708, 0.6878, 0.7565], ["O", 0.6831, 0.9143, 0.786], ["O", 0.0382, 0.7999, 0.8287], ["Ge", 0.1768, 0.6724, 0.947], ["O", 0.2215, 0.6884, 0.701], ["Y", 0.1766, 0.0147, 0.6788], ["Y", 0.5477, 0.6659, 0.9294], ["O", 0.8213, 0.6497, 0.6492], ["O", 0.3409, 0.7769, 0.849], ["O", 0.9916, 0.9941, 0.8636]]}, "structure_after_r2scan": {"lattice_angstrom": [[9.228, 5.328, 0.0], [-9.228, 5.328, 0.0], [0.0, 0.0, 44.715]], "sites_fractional": [["Si", 0.999, 0.4986, 0.6129], ["Si", 0.1667, 0.8313, 0.6117], ["Si", 0.9975, 0.9975, 0.6139], ["Si", 0.1725, 0.3317, 0.614], ["Si", 0.333, 0.6681, 0.612], ["Si", 0.3366, 0.1722, 0.6132], ["Si", 0.5035, 0.5018, 0.6122], ["Si", 0.6648, 0.8305, 0.612], ["Si", 0.4956, 0.9928, 0.6115], ["Si", 0.6701, 0.3368, 0.6136], ["Si", 0.8313, 0.661, 0.6124], ["Si", 0.8351, 0.1639, 0.615], ["C", 0.1662, 0.6658, 0.598], ["C", 0.333, 0.0018, 0.5989], ["C", 0.1665, 0.1644, 0.5994], ["C", 0.3352, 0.5008, 0.5995], ["C", 0.499, 0.8309, 0.5975], ["C", 0.5027, 0.3348, 0.5988], ["C", 0.6677, 0.6656, 0.5981], ["C", 0.8334, 0.9989, 0.5991], ["C", 0.666, 0.1651, 0.6008], ["C", 0.8338, 0.4979, 0.598], ["C", 0.9989, 0.8311, 0.5997], ["C", 0.0028, 0.331, 0.6003], ["Si", 0.1663, 0.6664, 0.5564], ["Si", 0.3332, 0.0008, 0.5566], ["Si", 0.1661, 0.1661, 0.557], ["Si", 0.3336, 0.5002, 0.5568], ["Si", 0.4997, 0.8327, 0.556], ["Si", 0.5007, 0.3336, 0.5567], ["Si", 0.6667, 0.6661, 0.5564], ["Si", 0.8338, 0.0003, 0.557], ["Si", 0.6667, 0.1666, 0.5574], ["Si", 0.8332, 0.4994, 0.5564], ["Si", 0.9995, 0.8327, 0.5569], ["Si", 0.0006, 0.3323, 0.5574], ["C", 0.1667, 0.5, 0.5426], ["C", 0.3333, 0.8333, 0.5426], ["C", 0.1667, 1.0, 0.5426], ["C", 0.3333, 0.3333, 0.5426], ["C", 0.5, 0.6667, 0.5426], ["C", 0.5, 0.1667, 0.5426], ["C", 0.6667, 0.5, 0.5426], ["C", 0.8333, 0.8333, 0.5426], ["C", 0.6667, 1.0, 0.5426], ["C", 0.8333, 0.3333, 0.5426], ["C", 0.0, 0.6667, 0.5426], ["C", 0.0, 0.1667, 0.5426], ["Si", 0.1667, 0.5, 0.5002], ["Si", 0.3333, 0.8333, 0.5002], ["Si", 0.1667, 1.0, 0.5002], ["Si", 0.3333, 0.3333, 0.5002], ["Si", 0.5, 0.6667, 0.5002], ["Si", 0.5, 0.1667, 0.5002], ["Si", 0.6667, 0.5, 0.5002], ["Si", 0.8333, 0.8333, 0.5002], ["Si", 0.6667, 1.0, 0.5002], ["Si", 0.8333, 0.3333, 0.5002], ["Si", 0.0, 0.6667, 0.5002], ["Si", 0.0, 0.1667, 0.5002], ["C", 0.1667, 0.6667, 0.4861], ["C", 0.3333, 0.0, 0.4861], ["C", 0.1667, 0.1667, 0.4861], ["C", 0.3333, 0.5, 0.4861], ["C", 0.5, 0.8333, 0.4861], ["C", 0.5, 0.3333, 0.4861], ["C", 0.6667, 0.6667, 0.4861], ["C", 0.8333, 0.0, 0.4861], ["C", 0.6667, 0.1667, 0.4861], ["C", 0.8333, 0.5, 0.4861], ["C", 0.0, 0.8333, 0.4861], ["C", 0.0, 0.3333, 0.4861], ["Si", 0.1667, 0.6667, 0.4439], ["Si", 0.3333, 0.0, 0.4439], ["Si", 0.1667, 0.1667, 0.4439], ["Si", 0.3333, 0.5, 0.4439], ["Si", 0.5, 0.8333, 0.4439], ["Si", 0.5, 0.3333, 0.4439], ["Si", 0.6667, 0.6667, 0.4439], ["Si", 0.8333, 0.0, 0.4439], ["Si", 0.6667, 0.1667, 0.4439], ["Si", 0.8333, 0.5, 0.4439], ["Si", 0.0, 0.8333, 0.4439], ["Si", 0.0, 0.3333, 0.4439], ["C", 1.0, 0.5, 0.43], ["C", 0.1667, 0.8333, 0.43], ["C", 0.0, 0.0, 0.43], ["C", 0.1667, 0.3333, 0.43], ["C", 0.3333, 0.6667, 0.43], ["C", 0.3333, 0.1667, 0.43], ["C", 0.5, 0.5, 0.43], ["C", 0.6667, 0.8333, 0.43], ["C", 0.5, 1.0, 0.43], ["C", 0.6667, 0.3333, 0.43], ["C", 0.8333, 0.6667, 0.43], ["C", 0.8333, 0.1667, 0.43], ["Si", 1.0, 0.5, 0.3876], ["Si", 0.1667, 0.8333, 0.3876], ["Si", 0.0, 0.0, 0.3876], ["Si", 0.1667, 0.3333, 0.3876], ["Si", 0.3333, 0.6667, 0.3876], ["Si", 0.3333, 0.1667, 0.3876], ["Si", 0.5, 0.5, 0.3876], ["Si", 0.6667, 0.8333, 0.3876], ["Si", 0.5, 1.0, 0.3876], ["Si", 0.6667, 0.3333, 0.3876], ["Si", 0.8333, 0.6667, 0.3876], ["Si", 0.8333, 0.1667, 0.3876], ["C", 0.1667, 0.6667, 0.3735], ["C", 0.3333, 0.0, 0.3735], ["C", 0.1667, 0.1667, 0.3735], ["C", 0.3333, 0.5, 0.3735], ["C", 0.5, 0.8333, 0.3735], ["C", 0.5, 0.3333, 0.3735], ["C", 0.6667, 0.6667, 0.3735], ["C", 0.8333, 0.0, 0.3735], ["C", 0.6667, 0.1667, 0.3735], ["C", 0.8333, 0.5, 0.3735], ["C", 0.0, 0.8333, 0.3735], ["C", 0.0, 0.3333, 0.3735], ["H", 0.1667, 0.6667, 0.3496], ["H", 0.3333, 0.0, 0.3496], ["H", 0.1667, 0.1667, 0.3496], ["H", 0.3333, 0.5, 0.3496], ["H", 0.5, 0.8333, 0.3496], ["H", 0.5, 0.3333, 0.3496], ["H", 0.6667, 0.6667, 0.3496], ["H", 0.8333, 0.0, 0.3496], ["H", 0.6667, 0.1667, 0.3496], ["H", 0.8333, 0.5, 0.3496], ["H", 0.0, 0.8333, 0.3496], ["H", 0.0, 0.3333, 0.3496], ["Si", 0.9986, 0.5005, 0.001], ["Si", 0.1675, 0.8325, 0.0008], ["Si", 0.0057, 0.0007, 0.9975], ["Si", 0.1615, 0.3346, 0.9962], ["Si", 0.3352, 0.6668, 0.0012], ["Si", 0.3323, 0.1716, 0.0012], ["Si", 0.4992, 0.4984, 0.0021], ["Si", 0.6673, 0.8362, 0.0012], ["Si", 0.4997, 0.0009, 0.0012], ["Si", 0.6615, 0.3318, 0.0004], ["Si", 0.8332, 0.6687, 0.9988], ["Si", 0.831, 0.1667, 0.9996], ["C", 0.1674, 0.6666, 0.0145], ["C", 0.3324, 0.0017, 0.0135], ["C", 0.1653, 0.17, 0.0131], ["C", 0.3308, 0.4988, 0.0136], ["C", 0.4997, 0.8339, 0.0149], ["C", 0.499, 0.3329, 0.0158], ["C", 0.6676, 0.6693, 0.0139], ["C", 0.8366, 0.002, 0.0128], ["C", 0.6663, 0.1675, 0.0143], ["C", 0.831, 0.5004, 0.013], ["C", 0.0007, 0.8324, 0.0134], ["C", 0.9965, 0.3329, 0.0132], ["Si", 0.1667, 0.6665, 0.0567], ["Si", 0.3329, 0.0003, 0.0563], ["Si", 0.1661, 0.1677, 0.0556], ["Si", 0.3321, 0.499, 0.056], ["Si", 0.4999, 0.8331, 0.0568], ["Si", 0.4996, 0.3329, 0.0571], ["Si", 0.6672, 0.6675, 0.0563], ["Si", 0.8346, 0.0007, 0.0557], ["Si", 0.6669, 0.167, 0.0564], ["Si", 0.8327, 0.5, 0.056], ["Si", 0.0001, 0.8332, 0.0559], ["Si", 0.9992, 0.3325, 0.0559], ["C", 0.1667, 0.5, 0.0703], ["C", 0.3333, 0.8333, 0.0703], ["C", 0.1667, 1.0, 0.0703], ["C", 0.3333, 0.3333, 0.0703], ["C", 0.5, 0.6667, 0.0703], ["C", 0.5, 0.1667, 0.0703], ["C", 0.6667, 0.5, 0.0703], ["C", 0.8333, 0.8333, 0.0703], ["C", 0.6667, 1.0, 0.0703], ["C", 0.8333, 0.3333, 0.0703], ["C", 0.0, 0.6667, 0.0703], ["C", 0.0, 0.1667, 0.0703], ["Si", 0.1667, 0.5, 0.1126], ["Si", 0.3333, 0.8333, 0.1126], ["Si", 0.1667, 1.0, 0.1126], ["Si", 0.3333, 0.3333, 0.1126], ["Si", 0.5, 0.6667, 0.1126], ["Si", 0.5, 0.1667, 0.1126], ["Si", 0.6667, 0.5, 0.1126], ["Si", 0.8333, 0.8333, 0.1126], ["Si", 0.6667, 1.0, 0.1126], ["Si", 0.8333, 0.3333, 0.1126], ["Si", 0.0, 0.6667, 0.1126], ["Si", 0.0, 0.1667, 0.1126], ["C", 0.1667, 0.6667, 0.1267], ["C", 0.3333, 0.0, 0.1267], ["C", 0.1667, 0.1667, 0.1267], ["C", 0.3333, 0.5, 0.1267], ["C", 0.5, 0.8333, 0.1267], ["C", 0.5, 0.3333, 0.1267], ["C", 0.6667, 0.6667, 0.1267], ["C", 0.8333, 0.0, 0.1267], ["C", 0.6667, 0.1667, 0.1267], ["C", 0.8333, 0.5, 0.1267], ["C", 0.0, 0.8333, 0.1267], ["C", 0.0, 0.3333, 0.1267], ["Si", 0.1667, 0.6667, 0.1689], ["Si", 0.3333, 0.0, 0.1689], ["Si", 0.1667, 0.1667, 0.1689], ["Si", 0.3333, 0.5, 0.1689], ["Si", 0.5, 0.8333, 0.1689], ["Si", 0.5, 0.3333, 0.1689], ["Si", 0.6667, 0.6667, 0.1689], ["Si", 0.8333, 0.0, 0.1689], ["Si", 0.6667, 0.1667, 0.1689], ["Si", 0.8333, 0.5, 0.1689], ["Si", 0.0, 0.8333, 0.1689], ["Si", 0.0, 0.3333, 0.1689], ["C", 1.0, 0.5, 0.1829], ["C", 0.1667, 0.8333, 0.1829], ["C", 0.0, 0.0, 0.1829], ["C", 0.1667, 0.3333, 0.1829], ["C", 0.3333, 0.6667, 0.1829], ["C", 0.3333, 0.1667, 0.1829], ["C", 0.5, 0.5, 0.1829], ["C", 0.6667, 0.8333, 0.1829], ["C", 0.5, 1.0, 0.1829], ["C", 0.6667, 0.3333, 0.1829], ["C", 0.8333, 0.6667, 0.1829], ["C", 0.8333, 0.1667, 0.1829], ["Si", 1.0, 0.5, 0.2252], ["Si", 0.1667, 0.8333, 0.2252], ["Si", 0.0, 0.0, 0.2252], ["Si", 0.1667, 0.3333, 0.2252], ["Si", 0.3333, 0.6667, 0.2252], ["Si", 0.3333, 0.1667, 0.2252], ["Si", 0.5, 0.5, 0.2252], ["Si", 0.6667, 0.8333, 0.2252], ["Si", 0.5, 1.0, 0.2252], ["Si", 0.6667, 0.3333, 0.2252], ["Si", 0.8333, 0.6667, 0.2252], ["Si", 0.8333, 0.1667, 0.2252], ["C", 0.1667, 0.6667, 0.2393], ["C", 0.3333, 0.0, 0.2393], ["C", 0.1667, 0.1667, 0.2393], ["C", 0.3333, 0.5, 0.2393], ["C", 0.5, 0.8333, 0.2393], ["C", 0.5, 0.3333, 0.2393], ["C", 0.6667, 0.6667, 0.2393], ["C", 0.8333, 0.0, 0.2393], ["C", 0.6667, 0.1667, 0.2393], ["C", 0.8333, 0.5, 0.2393], ["C", 0.0, 0.8333, 0.2393], ["C", 0.0, 0.3333, 0.2393], ["H", 0.1667, 0.6667, 0.2633], ["H", 0.3333, 0.0, 0.2633], ["H", 0.1667, 0.1667, 0.2633], ["H", 0.3333, 0.5, 0.2633], ["H", 0.5, 0.8333, 0.2633], ["H", 0.5, 0.3333, 0.2633], ["H", 0.6667, 0.6667, 0.2633], ["H", 0.8333, 0.0, 0.2633], ["H", 0.6667, 0.1667, 0.2633], ["H", 0.8333, 0.5, 0.2633], ["H", 0.0, 0.8333, 0.2633], ["H", 0.0, 0.3333, 0.2633], ["Ge", 0.6888, 0.3575, 0.7368], ["O", 0.9953, 0.992, 0.6508], ["O", 0.5451, 0.3208, 0.8699], ["O", 0.1801, 0.8379, 0.6489], ["O", 0.7418, 0.7207, 0.9052], ["Ge", 0.6842, 0.5135, 0.6735], ["Y", 0.3586, 0.3872, 0.8776], ["O", 0.014, 0.5171, 0.9638], ["O", 0.7309, 0.6596, 0.807], ["O", 0.298, 0.3361, 0.7673], ["O", 0.2025, 0.1824, 0.9026], ["O", 0.6729, 0.3784, 0.8137], ["Y", 0.1805, 0.0071, 0.9291], ["O", 0.3965, 0.526, 0.8341], ["O", 0.5854, 0.0916, 0.7888], ["O", 0.3405, 0.4848, 0.6998], ["Y", 0.205, 0.8271, 0.7381], ["O", 0.724, 0.6688, 0.6985], ["O", 0.1229, 0.3642, 0.8805], ["O", 0.3731, 0.7821, 0.7529], ["O", 0.452, 0.1465, 0.9179], ["O", 0.3495, 0.9624, 0.6972], ["O", 0.6772, 0.3485, 0.6508], ["O", 0.1415, 0.3419, 0.9607], ["O", 0.4277, 0.6144, 0.8899], ["Ge", 0.3719, 0.3633, 0.6776], ["O", 0.2766, 0.048, 0.7559], ["O", 0.7956, 0.4872, 0.9174], ["O", 0.8129, 0.1575, 0.9615], ["O", 0.8285, 0.1554, 0.6515], ["O", 0.34, 0.1903, 0.6502], ["Ge", 0.4975, 0.3115, 0.943], ["Y", 0.5867, 0.9801, 0.7491], ["Y", 0.1161, 0.3972, 0.8284], ["O", 0.2698, 0.9924, 0.8722], ["Ge", 0.5604, 0.1892, 0.8151], ["O", 0.0542, 0.3979, 0.723], ["Y", 0.8175, 0.7685, 0.8543], ["O", 0.0333, 0.5342, 0.8365], ["O", 0.7968, 0.2864, 0.8854], ["Ge", 0.7388, 0.4105, 0.8807], ["O", 0.4767, 0.9682, 0.6484], ["Ge", 0.9629, 0.3498, 0.7561], ["O", 0.1062, 0.4507, 0.7808], ["O", 0.3397, 0.1828, 0.964], ["Ge", 0.6551, 0.0014, 0.9463], ["O", 0.8284, 0.6756, 0.9624], ["O", 0.6445, 0.1908, 0.7236], ["Ge", 0.8703, 0.6976, 0.7263], ["Ge", 0.3162, 0.8187, 0.6708], ["Ge", 0.0634, 0.1646, 0.8781], ["O", 0.5072, 0.9975, 0.9646], ["Ge", 0.3347, 0.2234, 0.7447], ["O", 0.6369, 0.823, 0.8513], ["Y", 0.3116, 0.5509, 0.7447], ["O", 0.5184, 0.617, 0.7698], ["O", 0.8059, 0.8021, 0.7467], ["O", 0.8023, 0.5003, 0.7117], ["O", 0.1879, 0.2312, 0.8441], ["Ge", 0.6955, 0.7495, 0.7778], ["O", 0.5341, 0.3759, 0.6944], ["Y", 0.7927, 0.8929, 0.6827], ["Y", 0.4938, 0.4318, 0.7996], ["Y", 0.8992, 0.5729, 0.8054], ["O", 0.6426, 0.3214, 0.9639], ["Y", 0.7417, 0.0601, 0.8681], ["O", 0.9982, 0.4994, 0.6485], ["O", 0.3325, 0.6706, 0.9633], ["O", 0.1474, 0.607, 0.9115], ["O", 0.4969, 0.4277, 0.9161], ["O", 0.8702, 0.1595, 0.7603], ["Y", 0.1343, 0.4742, 0.6786], ["O", 0.8215, 0.5669, 0.8598], ["O", 0.0267, 0.7888, 0.9087], ["O", 0.0005, 0.0223, 0.7932], ["O", 0.6592, 0.8468, 0.9637], ["O", 0.0262, 0.9949, 0.9621], ["O", 0.8866, 0.1815, 0.8252], ["O", 0.9147, 0.1301, 0.9025], ["Y", 0.6456, 0.1332, 0.6771], ["O", 0.6122, 0.9479, 0.9103], ["Y", 0.1288, 0.7207, 0.8662], ["O", 0.2005, 0.3388, 0.6511], ["Ge", 0.8557, 0.6717, 0.9236], ["O", 0.3234, 0.6754, 0.649], ["O", 0.0197, 0.8405, 0.7076], ["Y", 0.9952, 0.3445, 0.9227], ["O", 0.5342, 0.3417, 0.7549], ["O", 0.826, 0.3937, 0.7647], ["O", 0.3952, 0.1893, 0.8159], ["O", 0.5042, 0.487, 0.9663], ["O", 0.2677, 0.21, 0.7073], ["Ge", 0.4483, 0.1264, 0.8782], ["Ge", 0.8739, 0.0743, 0.7941], ["O", 0.5121, 0.4979, 0.6497], ["Y", 0.1589, 0.0296, 0.8227], ["O", 0.1801, 0.8223, 0.9629], ["Ge", 0.4519, 0.6961, 0.854], ["O", 0.6667, 0.9706, 0.7045], ["O", 0.6538, 0.8217, 0.6475], ["O", 0.5566, 0.0964, 0.8514], ["O", 0.9749, 0.6839, 0.7574], ["O", 0.7001, 0.9124, 0.788], ["O", 0.0276, 0.7943, 0.8317], ["Ge", 0.1749, 0.6637, 0.9476], ["O", 0.2203, 0.6882, 0.6999], ["Y", 0.1762, 0.0106, 0.6789], ["Y", 0.5418, 0.6527, 0.9306], ["O", 0.8193, 0.6465, 0.6489], ["O", 0.3313, 0.7533, 0.8487], ["O", 0.9584, 0.9957, 0.8594]]}, "definitions": "The barrier for holes is the channel's valence edge less the insulator's, and that for electrons is the insulator's conduction edge less the channel's. By our own rule, the glass's valence edge passes over one filled level for every 20 anions, which in oxides usually puts it 0.2 to 0.7 eV under the highest, and with nitrogen can put it further. Its conduction edge passes over up to as many empty levels that are spread over fewer than ten atoms.", "run_times": ["r²SCAN and HSE06 on the channel's crystal (8 atoms): 8 s on 16 vCPUs (Intel Xeon).", "melt, quench and vibrations of the glass with PET-MAD, 6 runs (110 atoms): 1,279 to 2,156 s each on 4 vCPUs (AMD EPYC, Intel Xeon).", "r²SCAN relaxation of the glass in the DFT code, 6 runs (110 atoms): 194 to 451 s each on 16 vCPUs (AMD EPYC, Intel Xeon).", "levels of the glass in the DFT code, once with HSE06 and twice with dielectric-dependent PBE0, 6 runs (110 atoms): 304 to 824 s each on 16 vCPUs (AMD EPYC, Intel Xeon).", "melt and quench of the insulator on the channel with PET-MAD, 10 runs (279 atoms): 930 to 4,121 s each on 16 vCPUs (AMD EPYC).", "r²SCAN relaxation of the stack in the DFT code, 10 runs (375 atoms): 166 to 498 s each on 16 vCPUs (AMD EPYC, Intel Xeon)."]}